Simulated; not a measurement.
{"formula": "Nd4MgIr", "space_group": "F-43m", "property": "surface energy and work function", "of": {"face": "(1 1 1)", "terminations": ["3 Nd, with Mg at 0.66 Å beneath it as cut", "3 Nd, with Mg3Ir at 0.14 Å beneath it as cut"]}, "method": {"name": "r²SCAN on a slab", "program": "our DFT code", "known_error": "In our r²SCAN tests, work functions were 0.2 eV too low on average and up to 0.7 (37 faces of 16 crystals), and five elements' mean surface energies within 21% of measurement; compounds' are untested."}, "notes": ["The surface stress is rough: in our test on one face of a metal, it went from 0.8 to 1.9 N/m with the mesh and the thickness.", "The cut breaks 17.3 Nd–Nd (3.60 to 3.81 Å), 10.4 Nd–Mg (3.63 to 3.66 Å), 6.9 Nd–Ir (2.91 to 3.60 Å) and 3.5 Mg–Mg (3.14 Å) bonds per nm², for the two new faces together.", "The slab's two sides differ, so its energy and stress are their means, and any pair of numbers is in the order of the terminations.", "The slab is bare and stoichiometric. A learned potential (PET-OMat) chose its cut and starting positions, from which r²SCAN relaxed it, with its middle held. A reconstruction may have been missed, and no other thickness was tried.", "The values leave out spin–orbit coupling.", "The remaining notes are on the crystal's structure and ground state.", "Nd is calculated as trivalent, with its 4f electrons held in the core, so their moment and levels are left out. Its PAW file is pslibrary's, regenerated with an added f projector that was set by agreement with VASP.", "The ground state's values with spin–orbit coupling are our DFT code's without it, plus the changes that VASP finds in r²SCAN, since our DFT code can't add it with our PAW files that hold 4f electrons in the core."], "structure": {"cell": {"a": 14.161}, "sites": [["Nd", "16e", 0.0958, 0.0958, 0.0958], ["Nd", "24f", 0.3113, 0, 0], ["Nd", "24g", 0.5615, 0.25, 0.25], ["Mg", "16e", 0.3284, 0.3284, 0.3284], ["Ir", "16e", 0.8913, 0.8913, 0.8913]], "relaxed_in": "r²SCAN", "starting_structure": "a calculated one from the Materials Project", "slab": {"atoms": 48, "thickness_A": 16.4, "surface_cell": {"a": 10.01, "b": 10.01, "gamma": 120.0}}}, "values": {"mean_surface_energy_J_per_m2": 0.95, "work_function_eV": [2.78, 2.99], "mean_tensile_surface_stress_averaged_over_directions_N_per_m": 0.7, "outer_atoms_move_out_from_slab_middle_A": [{"Nd": -0.05}, {"Nd": 0.17}]}, "ground_state": {"method": "r²SCAN", "program": "our DFT code", "energy_above_hull_meV_per_atom": 0, "magnetic_order_without_4f_moments": "none"}, "notes_on_the_results": {"notes": ["Another cut of this face gives 1.04 J/m², as the mean of its two sides."]}, "run_times": {"this_property": ["The learned potential PET-OMat, first guess at the structure, which DFT may not use (24 atoms): 13 s on 4 vCPUs (Intel Xeon).", "The learned potential PET-OMat, screening and relaxations of candidate slabs, 3 runs (at most 112 atoms): from 55 s (1 face) to 3.4 min (8 faces) on 16 vCPUs (AMD EPYC), summing to 5.9 min.", "Our DFT code, r²SCAN relaxation in a fixed cell, 5 runs (cell with vacuum): from 2.0 min (48 atoms, 16 k-points, 7 steps) to 13 min (96 atoms, 12 k-points, 8 steps) on 16 vCPUs (AMD EPYC), summing to 26 min.", "Our DFT code, r²SCAN single point, 10 runs: from 62 s (48 atoms, 36 k-points, cell with vacuum) to 9.6 min (96 atoms, 24 k-points, cell with vacuum) on 16 vCPUs, summing to 33 min.", "Together these used 17 vCPU-hours.", "These runs were for 5 cuts of its faces together."]}}